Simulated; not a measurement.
{"formula": "RbKAs2S4", "space_group": "C2", "property": "band gap", "method": {"name": "HSE06, without phonons or spin–orbit coupling, but for the values that name the coupling", "program": "dft", "known_error": "In our tests on 150 semiconductors to which it gave 1 to 4 eV, HSE06 missed the measured gap by 0.3 eV on average, and was up to about 1 eV too narrow in ionic ones."}, "notes": ["HSE06's band edges were sought on its k-mesh, at points where the ground state's bands lie at or near their edges, and where its own levels pointed to a narrower gap. So a place that symmetry doesn't fix is usually taken from those bands, and is only rough.", "Coordinates of k are in the reciprocal axes of the conventional cell."], "values": {"band_gap_eV": 2.63, "gap_type": "indirect", "valence_top_at": "zone-boundary point k = (0, 1, 0)", "conduction_bottom_at": "near k = (0.1, 1, −0.33)", "least_direct_gap_eV": 2.71, "least_direct_gap_at": "near k = (0.08, 1, −0.22)", "band_gap_with_spin_orbit_eV": 2.62}, "structure": {"cell": {"a": 8.429, "b": 9.695, "c": 6.498, "beta": 118.7}, "sites": [["Rb", "2a", 0, 0, 0], ["K", "2b", 0, 0.6909, 0.5], ["As", "2a", 0, 0.4158, 0], ["As", "2b", 0, 0.2736, 0.5], ["S", "4c", 0.196, 0.4126, 0.4579], ["S", "4c", 0.1977, 0.2773, 0.9606]], "relaxed_in": "r²SCAN+rVV10", "starting_structure": "a calculated one from the Open Quantum Materials Database"}, "ground_state": {"method": "r²SCAN+rVV10", "program": "dft", "energy_above_hull_meV_per_atom": 44, "band_gap_eV": 2.0, "magnetic_order": "none"}, "notes_on_the_results": {"notes": ["The gap with spin–orbit coupling is HSE06's, less the 0.01 eV that the coupling takes from the gap in r²SCAN on this structure."]}, "run_times": {"this_property": ["HSE06 single point with band energies (8 atoms, 36 k-points, bands at 7 k-points): 15 s on 16 vCPUs (Intel Xeon).", "r²SCAN single point, 2 runs (8 atoms): 10 s (36 k-points) and 16 s (175 k-points) on 4 vCPUs (Intel Xeon).", "r²SCAN single point with band energies, 3 runs (8 atoms, 36 k-points): from 9 s (bands at 20 k-points) to 47 s (bands at 98 k-points) on 4 vCPUs (Intel Xeon), summing to 79 s.", "r²SCAN+SOC single point with band energies (8 atoms, 36 k-points, with a search for the band edges over many further k-points): 31 s on 16 vCPUs (Intel Xeon).", "Together these used 19 vCPU-minutes.", "Of these, the runs added for a study of the band edges with spin–orbit coupling (methods run: r²SCAN, r²SCAN+SOC) used 15 vCPU-minutes.", "A calculation may also rest on runs that weren't added for it."]}}